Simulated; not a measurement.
{"pair": "Sr–Os", "atomic_numbers": [38, 76], "series": ["Short-range repulsion between Sr and another atom", "Short-range repulsion between Os and another atom"], "about": "The energy of two neutral atoms as they're pushed together, over that of the separate atoms in the same method. It sets how an ion scatters and slows in plasma etching, sputtering and implantation. Each value is that of the lowest electronic state found with the nuclei at rest. A real collision can be too fast to stay in that state, and can eject electrons, and in a solid the neighbours change the last few eV.", "method": "All-electron calculations in PySCF, spin-unrestricted, with scalar relativity (spin-free X2C), Gaussian nuclei, density fitting and no spin–orbit coupling. The basis is Dyall's uncontracted all-electron triple-zeta one, to which we added even-tempered diffuse functions, and d and f functions in its gaps. It has no counterpoise correction. Of the functionals, r²SCAN is the main one, and only ωB97M-V has a term for dispersion.", "search": "At each distance r²SCAN searched the spins and the numbers of filled σ, π, δ and φ orbitals, in the like double-zeta basis, with real orbitals and the symmetry C2v. It moved one electron at a time, tried the neighbouring distances' configurations and orbitals, and tried opposite spins on the two atoms. The other methods ranked up to twelve of its configurations within 2 eV of its lowest, in that basis. Its own lowest few and each of theirs were then run in the triple-zeta basis, where each method gives its lowest. They all start from r²SCAN's orbitals, so they can miss a state that it puts higher or lacks, as where Hartree–Fock would part the two spins further, or slide into another of the same symmetry. No solution's stability was tested, so one may be a saddle point, and too high. For each free atom, up to eight within 2 eV were run in every method. A d-block atom was also run from every high-spin filling of its s and d orbitals, and of their hybrids. Under about 100 eV, Hartree–Fock then made a like search of its own for the pair, and gives the lower of its two results. MP2 and CCSD(T) weren't run on that search's states.", "correlated_methods": "CCSD(T) is unrestricted MP2 in the triple-zeta basis, plus the difference between CCSD(T) and MP2 in the double-zeta one, without its highest empty orbitals. For the pair it's the lowest over the configurations that are lowest in r²SCAN, ωB97M-V or MP2. A run with an amplitude over 0.6 has broken down, and isn't counted, for the pair or for an atom. CCSD(T) also needs the same Hartree–Fock determinant in both bases. So under 100 eV it isn't given where a jump in the difference between their MP2 correlation energies suggests otherwise, as at about 0.2% of points. MP2 and CCSD(T) correlate the outer 38 of the 114 electrons, and are given only at distances where a gap still lies between those and the rest. In MP2 tests of four heavy pairs that freeze shallow shells, that raised the repulsion by up to 4% at 20 to 110 eV, and by up to 16% at a few eV.", "formulas": "ZBL, Kr–C and Molière aren't calculations of this pair. They're the general screened Coulomb formulas that simulators of sputtering and implantation use, with the last two on Firsov's screening length, as in SDTrimSP's manual (Mutzke et al., report IPP 2019-02).", "numerical_checks": "A sample of 89 pairs was searched again, about twice as widely. Atoms with open d shells are the hardest to search, and there is one such atom in 39 of those pairs, and two in 14. Of the sample's 1845 distances, the second search was over 0.05 eV lower at 5 (at worst by 0.08 eV, for Mg–La at 2.2 Å, or 4% of its energy of 2.11 eV), and the first at 4 (at worst by 0.12 eV, for Br–Zr at 2 Å, or 7.1% of its energy of -1.67 eV). At 24 test geometries of 12 pairs, a much finer grid, exact integrals on the same density, and dropping fewer nearly dependent functions each moved r²SCAN's repulsion by at most 0.004 eV, and at most 0.7%.", "lab_check": "This sort of pair hasn't been checked against measurements, which we have only for pairs of noble gases. Pairs of noble gases missed our check against 26 curves of 14 pairs, which were fitted to the scattering of fast beams between 1954 and 1974, and mostly come from one review (Leonas, Sov. Phys. Usp. 15, 266 (1973)). At the middles of those curves, from 0.4 to 78 eV, r²SCAN's closest approach is off by a mean 5.4% (the mark was 5%, the signed mean is +3.7% and the worst 13%), CCSD(T)'s by 5.4% and the ZBL formula's by 9.7%. In its changes between pairs, of a mean 0.61 Å, r²SCAN is off by 21% (the mark was a third), with the right sign in 219 of the 222 over 0.1 Å.", "doubts": ["All the methods lack spin–orbit coupling, which is strong in Os. In rough tests of six pairs with W, Pt, Pb or Bi (smeared r²SCAN without spin, in the double-zeta basis), it raised the repulsion by 8 to 48% at 2 to 5 eV, and moved it by up to 5% near 35 eV, and by at most 0.6% over 200 eV. So the last few eV are probably too low, and the free atom's spin needn't be the real one's.", "Some of these results are doubtful; see the notes after them."], "free_atoms_in_r²SCAN": {"Sr": {"spin": 0, "highest_filled_level_eV": -3.58}, "Os": {"spin": 4, "highest_filled_level_eV": -5.02}}, "energies_eV": [{"distance_Å": 0.35, "r²SCAN": 9774.7, "LDA": 9753.1, "PBE0": 9769.3, "ωB97M-V": 9774.9, "Hartree–Fock": 9783.4, "ZBL": 10702.1, "Kr–C": 9630.3, "Molière": 11004.6}, {"distance_Å": 0.4, "r²SCAN": 6722.1, "LDA": 6703.8, "PBE0": 6718.3, "ωB97M-V": 6722.9, "Hartree–Fock": 6732.2, "ZBL": 7359.9, "Kr–C": 6560.0, "Molière": 7841.8}, {"distance_Å": 0.45, "r²SCAN": 4729.6, "LDA": 4713.7, "PBE0": 4726.5, "ωB97M-V": 4730.1, "Hartree–Fock": 4739.4, "ZBL": 5205.2, "Kr–C": 4590.1, "Molière": 5705.4}, {"distance_Å": 0.5, "r²SCAN": 3351.3, "LDA": 3338.4, "PBE0": 3348.8, "ωB97M-V": 3351.7, "Hartree–Fock": 3358.3, "ZBL": 3765.6, "Kr–C": 3283.8, "Molière": 4215.0}, {"distance_Å": 0.6, "r²SCAN": 1769.7, "LDA": 1760.9, "PBE0": 1768.6, "ωB97M-V": 1770.4, "Hartree–Fock": 1775.1, "MP2": 1769.5, "CCSD(T)": 1771.4, "ZBL": 2077.2, "Kr–C": 1771.8, "Molière": 2376.6}, {"distance_Å": 0.7, "r²SCAN": 1013.4, "LDA": 1006.4, "PBE0": 1013.0, "ωB97M-V": 1014.6, "Hartree–Fock": 1020.0, "MP2": 1012.6, "CCSD(T)": 1015.0, "ZBL": 1207.9, "Kr–C": 1008.2, "Molière": 1381.4}, {"distance_Å": 0.8, "r²SCAN": 607.5, "LDA": 601.7, "PBE0": 607.5, "ωB97M-V": 609.0, "Hartree–Fock": 615.2, "MP2": 606.5, "CCSD(T)": 609.2, "ZBL": 730.6, "Kr–C": 595.9, "Molière": 820.2}, {"distance_Å": 0.9, "r²SCAN": 369.2, "LDA": 364.4, "PBE0": 369.4, "ωB97M-V": 370.7, "Hartree–Fock": 376.9, "MP2": 368.0, "CCSD(T)": 370.8, "ZBL": 455.9, "Kr–C": 362.1, "Molière": 494.9}, {"distance_Å": 1.0, "r²SCAN": 226.0, "LDA": 222.1, "PBE0": 226.2, "ωB97M-V": 227.4, "Hartree–Fock": 233.2, "MP2": 224.7, "CCSD(T)": 227.4, "ZBL": 292.1, "Kr–C": 224.5, "Molière": 302.3}, {"distance_Å": 1.1, "r²SCAN": 139.6, "LDA": 136.3, "PBE0": 139.8, "ωB97M-V": 140.9, "Hartree–Fock": 146.4, "MP2": 138.2, "CCSD(T)": 140.8, "ZBL": 191.5, "Kr–C": 141.3, "Molière": 186.6}, {"distance_Å": 1.2, "r²SCAN": 86.6, "LDA": 83.72, "PBE0": 86.87, "ωB97M-V": 87.93, "Hartree–Fock": 93.14, "MP2": 85.33, "CCSD(T)": 87.79, "ZBL": 128.1, "Kr–C": 89.93, "Molière": 116.1}, {"distance_Å": 1.3, "r²SCAN": 53.52, "LDA": 50.93, "PBE0": 53.79, "ωB97M-V": 54.82, "Hartree–Fock": 59.89, "MP2": 52.29, "CCSD(T)": 54.67, "ZBL": 87.37, "Kr–C": 57.77, "Molière": 72.73}, {"distance_Å": 1.4, "r²SCAN": 32.58, "LDA": 30.21, "PBE0": 32.86, "ωB97M-V": 33.86, "Hartree–Fock": 38.8, "MP2": 31.39, "CCSD(T)": 33.69, "ZBL": 60.59, "Kr–C": 37.38, "Molière": 45.85}, {"distance_Å": 1.5, "r²SCAN": 19.33, "LDA": 17.12, "PBE0": 19.61, "ωB97M-V": 20.57, "Hartree–Fock": 25.39, "MP2": 18.15, "CCSD(T)": 20.38, "ZBL": 42.68, "Kr–C": 24.33, "Molière": 29.05}, {"distance_Å": 1.6, "r²SCAN": 11.06, "LDA": 8.994, "PBE0": 11.36, "ωB97M-V": 12.26, "Hartree–Fock": 16.97, "MP2": 9.895, "CCSD(T)": 12.05, "ZBL": 30.48, "Kr–C": 15.92, "Molière": 18.48}, {"distance_Å": 1.8, "r²SCAN": 2.898, "LDA": 1.328, "PBE0": 3.367, "ωB97M-V": 4.234, "Hartree–Fock": 7.839, "MP2": 2.081, "CCSD(T)": 4.029, "ZBL": 16.11, "Kr–C": 6.894, "Molière": 7.571}, {"distance_Å": 2.0, "r²SCAN": -0.34, "LDA": -1.577, "PBE0": 0.205, "ωB97M-V": 1.05, "Hartree–Fock": 4.339, "MP2": 0.096, "CCSD(T)": 0.807, "ZBL": 8.854, "Kr–C": 3.025, "Molière": 3.139}, {"distance_Å": 2.2, "r²SCAN": -1.377, "LDA": -2.512, "PBE0": -0.818, "ωB97M-V": -0.009, "Hartree–Fock": 2.416, "MP2": -0.47, "CCSD(T)": -0.266, "ZBL": 5.011, "Kr–C": 1.341, "Molière": 1.315}], "closest_approach": {"about": "The turning point of a head-on collision with that energy in the centre-of-mass frame, by interpolating each method's energies.", "values": [{"energy_eV": 1, "distance_Å": {"r²SCAN": 1.891, "LDA": 1.815, "PBE0": 1.925, "ωB97M-V": 2.005, "MP2": 1.877, "CCSD(T)": 1.98, "ZBL": 2.806, "Kr–C": 2.273, "Molière": 2.263}, "formulas'_errors_in_%_of_r²SCAN's_distance": {"ZBL": 48.4, "Kr–C": 20.2, "Molière": 19.7}, "of_the_methods_but_Hartree–Fock": {"spread_in_%_of_r²SCAN's_distance": 10.0, "against_ZBL": "all stop the atoms closer together"}}, {"energy_eV": 3, "distance_Å": {"r²SCAN": 1.796, "LDA": 1.736, "PBE0": 1.815, "ωB97M-V": 1.859, "Hartree–Fock": 2.126, "MP2": 1.756, "CCSD(T)": 1.845, "ZBL": 2.387, "Kr–C": 2.002, "Molière": 2.01}, "formulas'_errors_in_%_of_r²SCAN's_distance": {"ZBL": 32.9, "Kr–C": 11.5, "Molière": 11.9}, "of_the_methods_but_Hartree–Fock": {"spread_in_%_of_r²SCAN's_distance": 6.8, "against_ZBL": "all stop the atoms closer together"}}, {"energy_eV": 10, "distance_Å": {"r²SCAN": 1.617, "LDA": 1.584, "PBE0": 1.623, "ωB97M-V": 1.639, "Hartree–Fock": 1.732, "MP2": 1.598, "CCSD(T)": 1.635, "ZBL": 1.958, "Kr–C": 1.711, "Molière": 1.737}, "formulas'_errors_in_%_of_r²SCAN's_distance": {"ZBL": 21.1, "Kr–C": 5.8, "Molière": 7.4}, "of_the_methods_but_Hartree–Fock": {"spread_in_%_of_r²SCAN's_distance": 3.4, "against_ZBL": "all stop the atoms closer together"}}, {"energy_eV": 30, "distance_Å": {"r²SCAN": 1.416, "LDA": 1.401, "PBE0": 1.418, "ωB97M-V": 1.425, "Hartree–Fock": 1.46, "MP2": 1.409, "CCSD(T)": 1.423, "ZBL": 1.605, "Kr–C": 1.451, "Molière": 1.493}, "formulas'_errors_in_%_of_r²SCAN's_distance": {"ZBL": 13.3, "Kr–C": 2.5, "Molière": 5.4}, "of_the_methods_but_Hartree–Fock": {"spread_in_%_of_r²SCAN's_distance": 1.6, "against_ZBL": "all stop the atoms closer together"}}, {"energy_eV": 100, "distance_Å": {"r²SCAN": 1.17, "LDA": 1.164, "PBE0": 1.17, "ωB97M-V": 1.173, "Hartree–Fock": 1.184, "MP2": 1.167, "CCSD(T)": 1.172, "ZBL": 1.264, "Kr–C": 1.176, "Molière": 1.232}, "formulas'_errors_in_%_of_r²SCAN's_distance": {"ZBL": 8.1, "Kr–C": 0.6, "Molière": 5.3}, "of_the_methods_but_Hartree–Fock": {"spread_in_%_of_r²SCAN's_distance": 0.8, "against_ZBL": "all stop the atoms closer together"}}, {"energy_eV": 300, "distance_Å": {"r²SCAN": 0.942, "LDA": 0.939, "PBE0": 0.942, "ωB97M-V": 0.943, "Hartree–Fock": 0.947, "MP2": 0.941, "CCSD(T)": 0.943, "ZBL": 0.994, "Kr–C": 0.939, "Molière": 1.002}, "formulas'_errors_in_%_of_r²SCAN's_distance": {"ZBL": 5.5, "Kr–C": -0.3, "Molière": 6.3}, "of_the_methods_but_Hartree–Fock": {"spread_in_%_of_r²SCAN's_distance": 0.4, "against_ZBL": "all stop the atoms closer together"}}, {"energy_eV": 1000, "distance_Å": {"r²SCAN": 0.703, "LDA": 0.701, "PBE0": 0.702, "ωB97M-V": 0.703, "Hartree–Fock": 0.704, "MP2": 0.702, "CCSD(T)": 0.703, "ZBL": 0.737, "Kr–C": 0.702, "Molière": 0.762}, "formulas'_errors_in_%_of_r²SCAN's_distance": {"ZBL": 4.9, "Kr–C": -0.1, "Molière": 8.4}, "of_the_methods_but_Hartree–Fock": {"spread_in_%_of_r²SCAN's_distance": 0.2, "against_ZBL": "all stop the atoms closer together"}}, {"energy_eV": 3000, "distance_Å": {"r²SCAN": 0.517, "LDA": 0.516, "PBE0": 0.516, "ωB97M-V": 0.517, "Hartree–Fock": 0.517, "ZBL": 0.537, "Kr–C": 0.514, "Molière": 0.559}, "formulas'_errors_in_%_of_r²SCAN's_distance": {"ZBL": 4.0, "Kr–C": -0.5, "Molière": 8.1}, "of_the_methods_but_Hartree–Fock": {"spread_in_%_of_r²SCAN's_distance": 0.1, "against_ZBL": "all stop the atoms closer together"}}]}, "momentum_transfer_cross_section": {"about": "The classical scattering integral of 1 − cos θ over the impact area, at that energy in the centre-of-mass frame, by our own quadrature. A calculated curve counts only where it's positive, so the pair's attraction is left out. The nuclear stopping is the energy that the moving atom loses to one at rest, integrated over the impact area, and so is that area times half its loss in a head-on collision. It's for the elements' mean masses, and leaves out electronic stopping.", "values": [{"energy_eV": 100, "area_Å²": {"r²SCAN": 4.87, "LDA": 4.81, "PBE0": 4.87, "ωB97M-V": 4.88, "MP2": 4.84, "CCSD(T)": 4.88, "ZBL": 5.78, "Kr–C": 4.93, "Molière": 5.34}, "formulas'_errors_in_%_of_r²SCAN's_area": {"ZBL": 18.7, "Kr–C": 1.3, "Molière": 9.6}, "nuclear_stopping": {"Sr on Os": {"energy_in_the_laboratory_eV": 146, "eV_Å²": {"r²SCAN": 307.0, "ZBL": 365.0}}, "Os on Sr": {"energy_in_the_laboratory_eV": 317, "eV_Å²": {"r²SCAN": 667.0, "ZBL": 791.0}}}}, {"energy_eV": 300, "area_Å²": {"r²SCAN": 3.24, "LDA": 3.22, "PBE0": 3.24, "ωB97M-V": 3.25, "MP2": 3.24, "CCSD(T)": 3.25, "ZBL": 3.64, "Kr–C": 3.23, "Molière": 3.62}, "formulas'_errors_in_%_of_r²SCAN's_area": {"ZBL": 12.2, "Kr–C": -0.6, "Molière": 11.5}, "nuclear_stopping": {"Sr on Os": {"energy_in_the_laboratory_eV": 438, "eV_Å²": {"r²SCAN": 614.0, "ZBL": 688.0}}, "Os on Sr": {"energy_in_the_laboratory_eV": 951, "eV_Å²": {"r²SCAN": 1330.0, "ZBL": 1490.0}}}}, {"energy_eV": 1000, "area_Å²": {"r²SCAN": 1.88, "LDA": 1.88, "PBE0": 1.88, "ωB97M-V": 1.89, "MP2": 1.88, "CCSD(T)": 1.89, "ZBL": 2.06, "Kr–C": 1.86, "Molière": 2.17}, "formulas'_errors_in_%_of_r²SCAN's_area": {"ZBL": 9.3, "Kr–C": -1.1, "Molière": 15.4}, "nuclear_stopping": {"Sr on Os": {"energy_in_the_laboratory_eV": 1461, "eV_Å²": {"r²SCAN": 1190.0, "ZBL": 1300.0}}, "Os on Sr": {"energy_in_the_laboratory_eV": 3171, "eV_Å²": {"r²SCAN": 2580.0, "ZBL": 2820.0}}}}, {"energy_eV": 3000, "area_Å²": {"r²SCAN": 1.04, "LDA": 1.04, "PBE0": 1.04, "ωB97M-V": 1.04, "ZBL": 1.14, "Kr–C": 1.04, "Molière": 1.23}, "formulas'_errors_in_%_of_r²SCAN's_area": {"ZBL": 9.1, "Kr–C": -0.4, "Molière": 18.2}, "nuclear_stopping": {"Sr on Os": {"energy_in_the_laboratory_eV": 4382, "eV_Å²": {"r²SCAN": 1970.0, "ZBL": 2150.0}}, "Os on Sr": {"energy_in_the_laboratory_eV": 9513, "eV_Å²": {"r²SCAN": 4280.0, "ZBL": 4670.0}}}}]}, "electronic_states": {"about": "In r²SCAN. The screening is the energy as a share of the bare nuclei's repulsion. The spin is the excess of electrons with one spin over those with the other, or 2S. Where S² is well over S(S + 1), the determinant mixes several spin states, and its spin needn't be the true ground state's. Other methods' spins are given where their lowest configuration's differs. A dipole is positive if the second atom's end is. The next configuration's energy is over the lowest's, and is given only where one that was run lies within 1 eV. It has to differ in its numbers of σ, π, δ or φ electrons, or of doubly filled orbitals.", "values": [{"distance_Å": 0.35, "screening": 0.0823, "electrons": "40 σ, 47 π, 23 δ, 4 φ", "spin": 2, "S²": 2.11, "highest_filled_level_eV": -3.31, "dipole_D": -2.2, "next_configuration_eV": 0.03, "starts_tried": 21}, {"distance_Å": 0.4, "screening": 0.0647, "electrons": "41 σ, 48 π, 21 δ, 4 φ", "spin": 2, "S²": 2.01, "highest_filled_level_eV": -3.77, "dipole_D": -3.16, "next_configuration_eV": 0.7, "starts_tried": 18}, {"distance_Å": 0.45, "screening": 0.0512, "electrons": "42 σ, 48 π, 20 δ, 4 φ", "spin": 0, "S²": 0.0, "highest_filled_level_eV": -3.81, "dipole_D": -3.16, "starts_tried": 14}, {"distance_Å": 0.5, "screening": 0.0403, "electrons": "42 σ, 48 π, 20 δ, 4 φ", "spin": 0, "S²": 0.0, "highest_filled_level_eV": -4.1, "dipole_D": 0.69, "starts_tried": 9}, {"distance_Å": 0.6, "screening": 0.0255, "electrons": "42 σ, 48 π, 20 δ, 4 φ", "spin": 0, "S²": 0.0, "highest_filled_level_eV": -3.63, "dipole_D": 2.91, "starts_tried": 8}, {"distance_Å": 0.7, "screening": 0.0171, "electrons": "42 σ, 48 π, 20 δ, 4 φ", "spin": 0, "S²": 0.0, "highest_filled_level_eV": -3.71, "dipole_D": 1.91, "starts_tried": 8}, {"distance_Å": 0.8, "screening": 0.0117, "electrons": "42 σ, 48 π, 20 δ, 4 φ", "spin": 0, "S²": 0.0, "highest_filled_level_eV": -4.19, "dipole_D": 0.26, "starts_tried": 6}, {"distance_Å": 0.9, "screening": 0.00799, "electrons": "42 σ, 48 π, 20 δ, 4 φ", "spin": 0, "S²": 0.0, "highest_filled_level_eV": -5.38, "dipole_D": -0.39, "starts_tried": 5}, {"distance_Å": 1.0, "screening": 0.00543, "electrons": "42 σ, 48 π, 20 δ, 4 φ", "spin": 0, "S²": 0.0, "highest_filled_level_eV": -6.03, "dipole_D": -0.08, "starts_tried": 5}, {"distance_Å": 1.1, "screening": 0.00369, "electrons": "42 σ, 48 π, 20 δ, 4 φ", "spin": 0, "S²": 0.0, "highest_filled_level_eV": -5.66, "dipole_D": 0.22, "starts_tried": 5}, {"distance_Å": 1.2, "screening": 0.0025, "electrons": "42 σ, 48 π, 20 δ, 4 φ", "spin": 0, "S²": 0.0, "highest_filled_level_eV": -5.39, "dipole_D": 0.21, "starts_tried": 5}, {"distance_Å": 1.3, "screening": 0.00167, "electrons": "42 σ, 48 π, 20 δ, 4 φ", "spin": 0, "S²": 0.0, "highest_filled_level_eV": -5.18, "dipole_D": -0.07, "starts_tried": 10}, {"distance_Å": 1.4, "screening": 0.0011, "electrons": "42 σ, 48 π, 20 δ, 4 φ", "spin": 0, "S²": 0.0, "highest_filled_level_eV": -4.61, "dipole_D": -0.57, "starts_tried": 11}, {"distance_Å": 1.5, "screening": 0.000697, "electrons": "42 σ, 48 π, 20 δ, 4 φ", "spin": 0, "S²": 0.0, "highest_filled_level_eV": -3.92, "dipole_D": -1.21, "starts_tried": 15}, {"distance_Å": 1.6, "screening": 0.000425, "electrons": "42 σ, 48 π, 20 δ, 4 φ", "spin": 0, "S²": 0.0, "highest_filled_level_eV": -3.4, "dipole_D": -1.94, "next_configuration_eV": 0.99, "starts_tried": 16}, {"distance_Å": 1.8, "screening": 0.000125, "electrons": "43 σ, 48 π, 19 δ, 4 φ", "spin": 2, "S²": 2.02, "highest_filled_level_eV": -3.47, "dipole_D": -5.71, "spin_in_other_methods": {"LDA": 0, "MP2": 0, "CCSD(T)": 0}, "next_configuration_eV": 0.28, "starts_tried": 17}, {"distance_Å": 2.0, "screening": -1.64e-05, "electrons": "43 σ, 48 π, 19 δ, 4 φ", "spin": 2, "S²": 2.04, "highest_filled_level_eV": -3.51, "dipole_D": -6.35, "next_configuration_eV": 0.91, "starts_tried": 18}, {"distance_Å": 2.2, "screening": -7.29e-05, "electrons": "43 σ, 48 π, 19 δ, 4 φ", "spin": 2, "S²": 2.06, "highest_filled_level_eV": -3.07, "dipole_D": -6.96, "spin_in_other_methods": {"Hartree–Fock": 4}, "next_configuration_eV": 0.19, "starts_tried": 20}]}, "convergence_with_the_basis": [{"distance_Å": 0.5, "r²SCAN_eV": {"double_zeta": 3375.4, "triple_zeta": 3351.3, "quadruple_zeta": 3347.4}, "triple_over_quadruple_in_%": 0.1}, {"distance_Å": 0.9, "r²SCAN_eV": {"double_zeta": 372.6, "triple_zeta": 369.2, "quadruple_zeta": 367.0}, "triple_over_quadruple_in_%": 0.6}, {"distance_Å": 1.4, "r²SCAN_eV": {"double_zeta": 33.44, "triple_zeta": 32.58, "quadruple_zeta": 32.28}, "triple_over_quadruple_in_%": 1.0}, {"distance_Å": 1.8, "r²SCAN_eV": {"double_zeta": 3.027, "triple_zeta": 2.898, "quadruple_zeta": 2.813}, "triple_over_quadruple_in_%": 3.0}], "against_VASP": {"about": "How close VASP's PAW files can come. These are other runs than those above: r²SCAN without spin and with Fermi smearing of 0.3 eV, for the pair and its atoms, so that both codes treat spin and occupations alike. The values are free energies. VASP had its PBE-made files, a cubic box of 11 Å and the stated cutoff. Its error is against PySCF with all electrons, and includes those of its frozen cores, its overlapping spheres, its cutoff and its box, and that of PySCF's basis. The box's reached 3.5% in tests with Cs, at 3 eV. VASP's error is given as a percentage only where the all-electron repulsion is over 3 eV. A null is a run that didn't converge or finish, as VASP's may not where its spheres overlap far.", "values": [{"distance_Å": 1.1, "all_electrons_eV": 137.9, "VASP_eV": {"Sr_sv and Os at 400 eV": 100.3, "Sr_sv and Os_pv at 400 eV": 150.0, "Sr_sv_GW and Os_sv_GW at 900 eV": 148.5}, "error_in_%": {"Sr_sv and Os at 400 eV": -27.2, "Sr_sv and Os_pv at 400 eV": 8.8, "Sr_sv_GW and Os_sv_GW at 900 eV": 7.7}}, {"distance_Å": 1.2, "all_electrons_eV": 84.93, "VASP_eV": {"Sr_sv and Os at 400 eV": 67.98, "Sr_sv and Os_pv at 400 eV": 100.7, "Sr_sv_GW and Os_sv_GW at 900 eV": 94.37}, "error_in_%": {"Sr_sv and Os at 400 eV": -20.0, "Sr_sv and Os_pv at 400 eV": 18.5, "Sr_sv_GW and Os_sv_GW at 900 eV": 11.1}}, {"distance_Å": 1.3, "all_electrons_eV": 51.84, "VASP_eV": {"Sr_sv and Os at 400 eV": 46.92, "Sr_sv and Os_pv at 400 eV": 65.56, "Sr_sv_GW and Os_sv_GW at 900 eV": 57.81}, "error_in_%": {"Sr_sv and Os at 400 eV": -9.5, "Sr_sv and Os_pv at 400 eV": 26.5, "Sr_sv_GW and Os_sv_GW at 900 eV": 11.5}}, {"distance_Å": 1.4, "all_electrons_eV": 30.9, "VASP_eV": {"Sr_sv and Os at 400 eV": 31.3, "Sr_sv and Os_pv at 400 eV": 40.68, "Sr_sv_GW and Os_sv_GW at 900 eV": 33.86}, "error_in_%": {"Sr_sv and Os at 400 eV": 1.3, "Sr_sv and Os_pv at 400 eV": 31.6, "Sr_sv_GW and Os_sv_GW at 900 eV": 9.6}}, {"distance_Å": 1.5, "all_electrons_eV": 17.62, "VASP_eV": {"Sr_sv and Os at 400 eV": 19.43, "Sr_sv and Os_pv at 400 eV": 23.73, "Sr_sv_GW and Os_sv_GW at 900 eV": 18.8}, "error_in_%": {"Sr_sv and Os at 400 eV": 10.3, "Sr_sv and Os_pv at 400 eV": 34.7, "Sr_sv_GW and Os_sv_GW at 900 eV": 6.7}}, {"distance_Å": 1.6, "all_electrons_eV": 9.273, "VASP_eV": {"Sr_sv and Os at 400 eV": 11.0, "Sr_sv and Os_pv at 400 eV": 12.76, "Sr_sv_GW and Os_sv_GW at 900 eV": 9.671}, "error_in_%": {"Sr_sv and Os at 400 eV": 18.6, "Sr_sv and Os_pv at 400 eV": 37.6, "Sr_sv_GW and Os_sv_GW at 900 eV": 4.3}}, {"distance_Å": 1.8, "all_electrons_eV": 1.026, "VASP_eV": {"Sr_sv and Os at 400 eV": 1.903, "Sr_sv and Os_pv at 400 eV": 2.074, "Sr_sv_GW and Os_sv_GW at 900 eV": 1.08}}, {"distance_Å": 2.0, "all_electrons_eV": -1.874, "VASP_eV": {"Sr_sv and Os at 400 eV": -1.496, "Sr_sv and Os_pv at 400 eV": -1.494, "Sr_sv_GW and Os_sv_GW at 900 eV": -1.862}}, {"distance_Å": 2.2, "all_electrons_eV": -2.926, "VASP_eV": {"Sr_sv and Os at 400 eV": -2.787, "Sr_sv and Os_pv at 400 eV": -2.776, "Sr_sv_GW and Os_sv_GW at 900 eV": -2.93}}, {"distance_Å": 2.4, "all_electrons_eV": -3.289, "VASP_eV": {"Sr_sv and Os at 400 eV": -3.258, "Sr_sv and Os_pv at 400 eV": -3.246, "Sr_sv_GW and Os_sv_GW at 900 eV": -3.302}}]}, "notes_on_the_results": {"doubts": ["At 2.2 Å a coupled-cluster amplitude is over 0.25, so one determinant describes the pair poorly, and MP2 and CCSD(T) are less sure there.", "At 1.5, 1.6, 1.8 Å MP2 is over 1.5 eV and over 10% from CCSD(T), so its second order isn't enough there."]}, "run_times": ["a free atom's levels in PySCF, in r²SCAN and then Hartree–Fock, to choose its frozen core, 2 runs (1 atoms): 3 to 20 s each on 16 vCPUs (AMD EPYC).", "all-electron runs of a free atom in PySCF: a search of its configurations in r²SCAN, and then LDA, PBE0, ωB97M-V, Hartree–Fock, MP2 and CCSD(T), 2 runs (1 atoms): 34 to 362 s each on 16 vCPUs (AMD EPYC).", "all-electron runs of the pair at each distance in PySCF: a search of its configurations in r²SCAN, and then LDA, PBE0, ωB97M-V, Hartree–Fock, MP2 and CCSD(T) (2 atoms): 9,629 s on 32 vCPUs (Intel Xeon).", "a search of the pair's configurations, in all-electron Hartree–Fock in PySCF (2 atoms): 5,064 s on 32 vCPUs (Intel Xeon).", "all-electron runs of a free atom in PySCF, from each high-spin filling of its s and d orbitals: r²SCAN, LDA, PBE0, ωB97M-V, Hartree–Fock, MP2 and CCSD(T) (1 atoms): 756 s on 16 vCPUs (AMD EPYC).", "all-electron r²SCAN single points without spin in PySCF, of the pair and its atoms (2 atoms): 283 s on 16 vCPUs (AMD EPYC)."]}